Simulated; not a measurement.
{"formula": "ScCuGe", "space_group": "Pnma", "property": "relaxed structure and formation energy", "method": {"name": "r²SCAN", "program": "dft", "known_error": "On alloys and other crystals with few anions or none in our tests, it missed measured formation enthalpies by 0.05 eV per atom and volumes by 1.5% on average. Its competing phases and elements may have used any of our builds. Put on one zero, their energies agreed within 0.13 meV per atom in nine of ten, but about one magnetic run in fifty ended in another state."}, "notes": ["The hull is built from a list of measured and predicted phases of these elements, in the same method. Most of those were relaxed by a learned potential and then loosely by DFT, which in a few left the potential's cell as it was.", "In our tests the cohesive energies of 22 transition metals missed by 0.4 eV per atom on average, and a compound carries its elements' errors in proportion.", "The states at the Fermi level are averaged over about 0.1 eV.", "The formation energy is relative to hcp Sc (ferromagnetic in r²SCAN, unlike the real metal; the moments lower that metal by about 40 meV per Sc atom), fcc Cu and diamond Ge."], "caution": "Some of these results are doubtful; see the notes after them.", "values": {"formation_energy_eV_per_atom": -0.694, "energy_above_hull_meV_per_atom": 14, "cohesive_energy_eV_per_atom": 4.63, "band_gap_eV": 0.0, "states_at_fermi_level_per_eV_per_atom": 0.2, "unenhanced_sommerfeld_coefficient_mJ_per_K2_per_mol_of_atoms": 0.47, "density_g_per_cm3": 6.18, "volume_Å3_per_atom": 16.22, "magnetic_order": "none", "dimensions_of_bonding": 3, "is_polar": false, "nearest_neighbours_Å": {"Cu–Ge": 2.45, "Sc–Ge": 2.78}, "neighbours": {"Sc": "5 Ge (2 at 2.78, 1 at 2.79 and 2 at 2.86 Å), 6 Cu at 2.85 to 3.16 Å and 4 Sc (2 at 3.42 and 2 at 3.49 Å)", "Cu": "4 Ge (2 at 2.45, 1 at 2.50 and 1 at 2.58 Å), 6 Sc at 2.85 to 3.16 Å and 2 Cu at 2.94 Å", "Ge": "4 Cu (2 at 2.45, 1 at 2.50 and 1 at 2.58 Å) and 5 Sc (2 at 2.78, 1 at 2.79 and 2 at 2.86 Å)"}, "shortest_distances_of_other_pairs_Å": {"Ge–Ge": 3.88}, "lowest_mixture_of_other_formulas": [{"formula": "Sc3Cu4Ge4", "space_group": "Immm", "share_of_atoms": 0.55, "formation_energy_eV_per_atom": -0.614, "structure_is_from": "the Materials Project"}, {"formula": "Sc3Cu4Ge2", "space_group": "P-62m", "share_of_atoms": 0.3, "formation_energy_eV_per_atom": -0.56, "structure_is_from": "Alexandria"}, {"formula": "Sc5Ge4", "space_group": "Pnma", "share_of_atoms": 0.15, "formation_energy_eV_per_atom": -0.927, "structure_is_from": "the Materials Project"}], "energy_above_that_mixture_meV_per_atom": -49}, "structure": {"cell": {"a": 6.634, "b": 3.988, "c": 7.354}, "sites": [["Sc", "4c", 0.0141, 0.25, 0.1943], ["Cu", "4c", 0.1471, 0.25, 0.5633], ["Ge", "4c", 0.2626, 0.25, 0.8875]], "relaxed_in": "r²SCAN", "before_relaxation": {"source": "a calculated one from the Open Quantum Materials Database", "space_group": "Pnma", "cell": {"a": 6.639, "b": 3.992, "c": 7.453}, "sites": [["Sc", "4c", 0.0181, 0.25, 0.1899], ["Cu", "4c", 0.1447, 0.25, 0.56], ["Ge", "4c", 0.2604, 0.25, 0.8822]]}}, "notes_on_the_results": {"notes": ["DFT reaches this structure both by itself and after a learned potential has taken the relaxation's first steps. No distortion of lower symmetry was looked for, except any that an order of spins or orbitals brings, so the crystal may be unstable against one.", "The crystal lies 14 meV per atom above another structure of this formula, one built by analogy with a form of ScAuGe, in space group P6_3mc. That structure has a formation energy of −0.708 eV per atom and 16.3 Å³ per atom, and is listed with 6 atoms in its primitive cell. On its own mesh of k-points, that structure's gap is zero in r²SCAN.", "Another structure of this formula, one from the Materials Project in space group P-62m, lies 13 meV per atom below the crystal.", "No lower state came from starting with parallel spins.", "It has no gap, as the valence and conduction bands overlap, by at least 0.39 eV."]}, "run_times": {"relaxation_and_ground_state": ["The learned potential PET-MAD, first guess at the structure, which DFT may not use (12 atoms): 13 s on 4 vCPUs (AMD EPYC).", "r²SCAN single point, 6 runs (12 atoms): from 18 s (54 k-points, spin-polarised) to 51 s (450 k-points) on 4 vCPUs (Intel Xeon), summing to 3.1 min.", "r²SCAN relaxation (12 atoms, 224 k-points, 6 steps): 9 s on 16 vCPUs (AMD EPYC).", "r²SCAN relaxation (12 atoms, 72 k-points, 4 steps): 29 s on 4 vCPUs (Intel Xeon).", "r²SCAN single point with band energies, 2 runs (12 atoms, 224 k-points): 16 s (bands at 204 k-points) and 34 s (bands at 652 k-points) on 16 vCPUs (Intel Xeon).", "r²SCAN single point with band energies, 2 runs (12 atoms, 224 k-points): 18 s (bands at 7 k-points) and 33 s (bands at 10 k-points) on 4 vCPUs (Intel Xeon).", "Together these used 34 vCPU-minutes."]}}